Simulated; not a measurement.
{"formula": "NaCrHfO4", "space_group": "Imma", "property": "effective masses", "method": {"name": "r²SCAN+U without spin–orbit coupling or phonons, as the bare bands' conductivity masses, averaged over each edge's carriers at 300 K", "program": "The DFT code and BoltzTraP2 26.3.1"}, "notes": ["A carrier's mass is the harmonic mean over directions.", "The distance to the next band is the least at one k-point, among the states within 0.1 eV of the edge.", "The moments are held in their order, which a real crystal may have lost at 300 K. Another order, even of nearly the same energy, can halve or double a heavy mass.", "These masses can depend strongly on the U, and with the same U two codes differed by a quarter in one of our tests. Real carriers in such a crystal may hop as small polarons, which are left out.", "The remaining notes are on the crystal's structure and ground state.", "In our tests on oxides, the gap in r²SCAN with a U missed measured ones by 0.5 eV on average, and was about as often too wide as too narrow.", "r²SCAN+U can choose the wrong magnetic order, or give one to a crystal that really has none."], "caution": "Some of these results are doubtful; see the notes after them.", "values": {"electron_mass_mₑ": 2.1, "electron_masses_by_direction_mₑ": {"along b": 2.0, "along a": 2.1, "along c": 2.2}, "electron_density_of_states_mass_mₑ": 2.2, "effective_density_of_conduction_states_at_300_K_per_cm3": 8.4e+19, "distance_to_the_next_conduction_band_of_its_spin_eV": 0.0, "hole_mass_mₑ": 7.0, "hole_masses_by_direction_mₑ": {"along a": 3.0, "along b": 18, "along c": 28}, "hole_density_of_states_mass_mₑ": 8.3, "effective_density_of_valence_states_at_300_K_per_cm3": 6e+20, "distance_to_the_next_valence_band_of_its_spin_eV": 0.0}, "structure": {"cell": {"a": 6.148, "b": 6.429, "c": 8.744}, "sites": [["Na", "4e", 0, 0.25, 0.6313], ["Cr", "4c", 0.25, 0.25, 0.25], ["Hf", "4a", 0, 0, 0], ["O", "8h", 0, 0.0447, 0.236], ["O", "8i", 0.2179, 0.25, 0.0165]], "relaxed_in": "r²SCAN+U (U = 1 eV on Cr)", "starting_structure": "a calculated one from the Alexandria database"}, "ground_state": {"method": "r²SCAN+U", "program": "dft", "energy_above_hull_meV_per_atom": 102, "magnetic_order": "antiferromagnetic"}, "notes_on_the_results": {"notes": ["The magnetic cell is twice as large as the crystal's primitive cell. That folds the bands, so the next band can be the same one, brought from another wavevector."], "on_the_method": {"known_error": "We have no test on magnets or on bands as narrow as its holes', whose masses depend strongly on the functional and the U, and whose real carriers often hop as small polarons."}}, "run_times": {"this_property": ["r²SCAN+U single point with band energies, 6 runs (28 atoms, 108 k-points, spin-polarised): from 36 s (bands at 29 k-points) to 2.8 min (bands at 320 k-points) on 16 vCPUs, summing to 8.5 min.", "BoltzTraP2, band interpolation and Boltzmann transport (28 atoms, 22 bands, 504 irreducible k-points): 22 s on 4 vCPUs (AMD EPYC).", "Together these used 2.3 vCPU-hours."]}}